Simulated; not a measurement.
{"formula": "Cs2HgCl4", "space_group": "Pnma", "property": "the elastic constants, and the bulk, shear and Young's moduli", "method": {"name": "small strains, starting from the crystal as relaxed in PBE+D3", "program": "our DFT code", "run_in": "PBE+D3", "as_run": ["Our DFT code strained the relaxed crystal, in PBE+D3."], "in_general": "The cell is strained slightly along each independent direction, its atoms are relaxed, and the elastic constants are read from the stresses, in the ground state's own method and magnetic order. The moduli are Hill's means for a dense polycrystal at 0 K. They say how a perfect crystal gives at first, and nothing of when it yields or breaks. Our DFT code, VASP or ABINIT gives the forces and stresses, and our own scripts fit the constants to them. Outside our DFT code they also relax the atoms, and they correct VASP's stress for its cutoff."}, "notes": ["Our DFT code strained the relaxed crystal, in PBE+D3."], "caution": "Some of these results are doubtful; see the notes after them.", "structure": {"cell": {"a": 9.943, "b": 7.56, "c": 13.448}, "sites": [["Cs", "4c", 0.0196, 0.25, 0.1743], ["Cs", "4c", 0.3818, 0.25, 0.9187], ["Hg", "4c", 0.2857, 0.25, 0.5776], ["Cl", "4c", 0.0335, 0.25, 0.9074], ["Cl", "4c", 0.1823, 0.25, 0.404], ["Cl", "8d", 0.1711, 0.5158, 0.6522]], "relaxed_in": "PBE+D3", "starting_structure": "a calculated one from the Materials Project"}, "values": {"bulk_modulus_in_GPa": null, "shear_modulus_in_GPa": null, "Young's_modulus_in_GPa": null}, "notes_on_the_results": {"notes": ["Stiffness: a strain of about 1% moves atoms by up to 0.15 Å, too far for the stresses to be taken as linear in it, so there are no reliable elastic constants. The crystal is very soft along that motion, or unstable. Atoms of the site Cl2 move furthest, one of them roughly along b, under the strain ε₁ = −1%, ε₄ = −1.5% (x along a and y in the plane of a and b).", "A linear fit to the stresses all the same gives, in GPa, C₁₁ = 29.1, C₁₂ = 7.7, C₁₃ = 6.5, C₂₂ = 17.8, C₂₃ = 6.7, C₃₃ = 13.1, C₄₄ = −0.8, C₅₅ = 4.2, C₆₆ = 2.1 (atoms relaxed under strains of about 1%, x along a and y in the plane of a and b). By those the crystal would be mechanically unstable. These numbers may be far off, and don't count as results."]}, "run_times": {"this_calculation": ["Our DFT code, PBE+D3 relaxation in a fixed cell for the elastic constants, 6 runs (28 atoms, 24 k-points): from 20 s (5 steps) to 2.3 min (6 steps) on 16 vCPUs, summing to 4.8 min."]}}